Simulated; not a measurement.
{"series": "The hops that limit the travel of guests with a vacancy of N in wurtzite GaN, at the charge +2", "what_changes": "the guest", "about": "These values are gathered from the members' own records, and the series may have further members that aren't given here. A pair of members is compared in the methods that have both. The methods disagree on it if two put it in opposite orders, each by more than any stated margin, and it's otherwise too close to tell if one is within that margin. Signs are counted likewise. A percentage is null where the mean size is within the margin. Agreement between methods doesn't show that they're right.", "quantities": [{"quantity": "the migration volume, in Å³", "methods_and_checks": ["Plane-wave PAW DFT, from supercells' stresses, with each method on its own lattice. This kind missed its check against measurements. The main methods missed five measured migration volumes, all small, by 93% of their mean size on average. Only one was in a host with a gap, germanium, where r²SCAN has the right sign but over twice the size. No saddle's anisotropy was checked. A migration volume can depend on the supercell's size, mostly in oxides and Ge. In r²SCAN a larger supercell changed 13 of 77 migration volumes by over 10% and 0.5 Å³, with a median of 19% among those. Ten of them were among the 32 in oxides, and two among the five in Ge."], "members": [{"member": "O on a site of N paired with a vacancy of N", "note": "The atom that moves most is N. The guest and the vacancy have formal charges of one sign, so the pair may not stay together. In the search this pair lay above its separated parts at every Fermi level, so it isn't bound, and would last only while they can't move.", "r²SCAN": 6.4, "HSE06": 6.8, "PBEsol": 5.3}, {"member": "S on a site of N paired with a vacancy of N", "note": "The atom that moves most is N. The guest and the vacancy have formal charges of one sign, so the pair may not stay together. In the search this pair lay above its separated parts at every Fermi level, so it isn't bound, and would last only while they can't move.", "r²SCAN": 2.6, "HSE06": 2.8, "PBEsol": 2.6}], "agreement": {"margin": 0.7, "all methods": {"on_each_member's_sign": {"agree": 2, "disagree": 0}, "on_each_pair's_order": {"agree": 1, "disagree": 0}}, "HSE06 against r²SCAN": {"on_each_member's_sign": {"agree": 2, "disagree": 0}, "on_each_pair's_order": {"agree": 1, "disagree": 0}, "mean_difference": 0.3, "mean_absolute_difference_as_percent_of_the_mean_size": 6.7, "mean_absolute_difference_in_changes_between_members_as_percent_of_their_mean_size": 5.3}, "PBEsol against r²SCAN": {"on_each_member's_sign": {"agree": 2, "disagree": 0}, "on_each_pair's_order": {"agree": 1, "disagree": 0}, "mean_difference": -0.55, "mean_absolute_difference_as_percent_of_the_mean_size": 12.2, "mean_absolute_difference_in_changes_between_members_as_percent_of_their_mean_size": 28.9}}}]}